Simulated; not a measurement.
{"formula": "CaTi(PO4)2", "space_group": "C2/c", "property": "large polarons", "method": {"name": "r²SCAN, by Fröhlich's model and Feynman's solution of it, from the band masses, the Born charges and the vibrations at Γ", "program": "dft", "known_error": "In our tests on six simple semiconductors and halides, the electrons' coupling lay within 20% of the value that follows from measurements in five (listed by Devreese, arXiv:cond-mat/0004497) and was half of it in CuCl (whose measured phonon we took from memory), and holes, edges of d or f bands and compounds of Pb, Bi or Po weren't tested."}, "notes": ["Masses are in electron masses, at the polar phonons' energy from each band edge, and α is the Fröhlich coupling. The model leaves out short-range forces, which can trap a carrier whatever its α.", "Here k is in the reciprocal vectors of the cell that is given.", "The remaining notes are on the crystal's structure and ground state.", "In a wide-gap oxide of Ti, V, Nb, Ta, Mo or W, the gap in r²SCAN is typically 0 to 15% below the measured edge of absorption, by our tests."], "caution": "Some of these results are doubtful; see the notes after them.", "values": {"electron_frohlich_coupling": null, "electron_polaron_binding_meV": null, "electron_polaron_mass_m_e": null, "hole_frohlich_coupling": 7.55, "hole_polaron_binding_meV": null, "hole_polaron_mass_m_e": null, "mean_longitudinal_polar_phonon_meV": 77}, "structure": {"cell": {"a": 15.896, "b": 5.19, "c": 7.981, "beta": 117.79}, "sites": [["Ca", "4e", 0, 0.6664, 0.25], ["Ti", "4c", 0.25, 0.25, 0], ["P", "8f", 0.1371, 0.2339, 0.2511], ["O", "8f", 0.0405, 0.2819, 0.0874], ["O", "8f", 0.1385, 0.0269, 0.8477], ["O", "8f", 0.16, 0.4576, 0.3968], ["O", "8f", 0.2181, 0.2265, 0.1979]], "relaxed_in": "r²SCAN", "starting_structure": "a guess, made by putting other elements into another crystal's structure, and relaxing or resizing it with learned potentials"}, "ground_state": {"method": "r²SCAN", "program": "dft", "energy_above_hull_meV_per_atom": 5, "magnetic_order": "none"}, "notes_on_the_results": {"notes": ["ε∞ is 3.44 and ε₀ is 13.2, and 1/ε∞ − 1/ε₀, as a mean over directions, is 0.214. The longitudinal polar modes that screen most lie between 42 and 147 meV. One mean stands for them only roughly.", "Electrons, at Γ: the conductivity mass is 3.7, and α uses ⟨√m⟩² = 7.3, over 2 bands. Summed over the polar modes, α is 8.01, and with a mean phonon of 76 meV the length √(ħ/2mω) is 2.6 Å. The polaron is bound by 740 meV, and its mass is 880. With the band's anisotropy, the coupling is taken to add to the polaron's mass as α = 11.58 would in a round band. The bands' mixing, which is left out, would make the polaron heavier. By direction and band, the masses run from about 1.6 to 36 or more, so one mass stands for them only roughly. The polaron's binding and mass are unsure, since so strongly coupled a carrier may well trap itself and hop, which a large polaron's model doesn't describe. None of these numbers for the electrons counts as a value, since in r²SCAN another valley at the zone-boundary point k = (1, 0, 0), or a flat stretch of the band, lies within 0.05 eV of their edge, and the model leaves that out.", "Holes, at the zone-boundary point k = (1, 0, 0): the conductivity mass is 5.3, and α uses ⟨√m⟩² = 6.6. Summed over the polar modes, α is 7.55, and with a mean phonon of 77 meV the length √(ħ/2mω) is 2.7 Å. The polaron is bound by 690 meV, and its mass is 310. With the band's anisotropy, the coupling is taken to add to the polaron's mass as α = 8.90 would in a round band. By direction and band, the masses run from about 3.5 to 16 or more, so one mass stands for them only roughly. The polaron's binding and mass count as no value, since so strongly coupled a carrier may well trap itself and hop, which a large polaron's model doesn't describe."]}, "run_times": {"this_property": ["r²SCAN DFPT Γ-point phonons, permittivity and Born charges with their ground state (24 atoms, 36 k-points, further k-points of its own for the field's response): 46 s on 16 vCPUs (Intel Xeon).", "r²SCAN single point with band energies, 2 runs (24 atoms, 36 k-points, bands at 105 k-points): 7 to 18 s each on 16 vCPUs.", "r²SCAN single point with band energies, 3 runs (24 atoms, 36 k-points): from 16 s (bands at 5 k-points) to 17 s (bands at 11 k-points) on 4 vCPUs (Intel Xeon), summing to 49 s.", "Together these used 22 vCPU-minutes."]}}